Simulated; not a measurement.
{"formula": "CaPdGe", "space_group": "P-62m", "property": "relaxed structure and formation energy", "method": {"name": "r²SCAN", "program": "dft", "known_error": "On alloys and other crystals with few anions or none in our tests, it missed measured formation enthalpies by 0.05 eV per atom and volumes by 1.5% on average. Its competing phases and elements may have used any of our builds. Put on one zero, their energies agreed within 0.13 meV per atom in nine of ten, but about one magnetic run in fifty ended in another state."}, "notes": ["The hull is built from a list of measured and predicted phases of these elements, in the same method. Most of those were relaxed by a learned potential and then loosely by DFT, which in a few left the potential's cell as it was.", "In our tests the cohesive energies of 22 transition metals missed by 0.4 eV per atom on average, and a compound carries its elements' errors in proportion.", "The states at the Fermi level are averaged over about 0.1 eV.", "A label such as Pd1 counts that element's sites, in the structure's order.", "The formation energy is relative to fcc Ca, fcc Pd (ferromagnetic in r²SCAN, unlike the real metal; the moments lower that metal by about 10 meV per Pd atom) and diamond Ge."], "values": {"formation_energy_eV_per_atom": -0.711, "energy_above_hull_meV_per_atom": 121, "cohesive_energy_eV_per_atom": 4.07, "band_gap_eV": 0.0, "states_at_fermi_level_per_eV_per_atom": 0.39, "unenhanced_sommerfeld_coefficient_mJ_per_K2_per_mol_of_atoms": 0.92, "density_g_per_cm3": 6.19, "volume_Å3_per_atom": 19.59, "magnetic_order": "none", "dimensions_of_bonding": 3, "is_polar": false, "nearest_neighbours_Å": {"Pd–Ge": 2.68, "Ca–Pd": 2.91}, "neighbours": {"Ca": "5 Pd (1 at 2.91 and 4 at 2.95 Å) and 6 Ge (2 at 3.16 and 4 at 3.25 Å)", "Pd1": "6 Ge at 2.68 Å and 3 Ca at 2.91 Å", "Pd2": "3 Ge at 2.72 Å and 6 Ca at 2.95 Å", "Ge": "4 Pd (2 at 2.68 and 2 at 2.72 Å), 2 Ge at 3.02 Å and 6 Ca (2 at 3.16 and 4 at 3.25 Å)"}, "shortest_distances_of_other_pairs_Å": {"Ca–Ca": 3.7}, "lowest_mixture_of_other_formulas": [{"formula": "Ca5Pd6Ge6", "space_group": "Im-3m", "share_of_atoms": 0.567, "formation_energy_eV_per_atom": -0.825, "structure_is_from": "the Materials Project"}, {"formula": "Ca4Pd4Ge3", "space_group": "C2/c", "share_of_atoms": 0.367, "formation_energy_eV_per_atom": -0.847, "structure_is_by_analogy": true}, {"formula": "CaGe", "space_group": "Cmcm", "share_of_atoms": 0.067, "formation_energy_eV_per_atom": -0.757, "structure_is_from": "the Materials Project"}], "energy_above_that_mixture_meV_per_atom": 117}, "structure": {"cell": {"a": 7.081, "c": 4.06}, "sites": [["Ca", "3f", 0.4112, 0, 0], ["Pd", "1a", 0, 0, 0], ["Pd", "2d", "1/3", "2/3", 0.5], ["Ge", "3g", 0.7536, 0, 0.5]], "relaxed_in": "r²SCAN", "before_relaxation": {"source": "a guess, made by putting other elements into a known structure and scaling its cell", "space_group": "P-62m", "cell": {"a": 7.435, "c": 3.68}, "sites": [["Ca", "3f", 0.395, 0, 0], ["Pd", "1a", 0, 0, 0], ["Pd", "2d", "1/3", "2/3", 0.5], ["Ge", "3g", 0.7399, 0, 0.5]]}}, "notes_on_the_results": {"notes": ["DFT reaches this structure both by itself and after a learned potential has taken the relaxation's first steps. No distortion of lower symmetry was looked for, except any that an order of spins or orbitals brings, so the crystal may be unstable against one.", "The crystal lies 121 meV per atom above another structure of this formula, one from OQMD in space group Imm2. That structure has a formation energy of −0.832 eV per atom and 19.8 Å³ per atom, and is listed with 6 atoms in its primitive cell. On its own mesh of k-points, that structure's gap is zero in r²SCAN.", "No lower state came from starting with parallel spins."]}, "run_times": {"relaxation_and_ground_state": ["The learned potential PET-MAD, first guess at the structure, which DFT may not use (9 atoms): 15 s on 4 vCPUs (AMD EPYC).", "r²SCAN single point, 6 runs (9 atoms): from 14 s (225 k-points, light settings) to 32 s (588 k-points) on 4 vCPUs (Intel Xeon), summing to 2.2 min.", "r²SCAN relaxation, 3 runs (9 atoms): from 16 s (112 k-points, 3 steps) to 31 s (128 k-points, 7 steps) on 4 vCPUs (Intel Xeon), summing to 78 s.", "r²SCAN relaxation (9 atoms, 588 k-points, 4 steps): 12 s on 16 vCPUs (AMD EPYC).", "r²SCAN single point with band energies (9 atoms, 360 k-points, bands at 134 k-points): 7 s on 16 vCPUs (AMD EPYC).", "Together these used 20 vCPU-minutes."]}}